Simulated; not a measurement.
{"formula": "Na3Mg2SbO6", "space_group": "C2/m", "property": "relaxed structure and formation energy", "method": {"name": "r²SCAN", "program": "dft", "known_error": "On oxides and halides in our tests, it missed measured formation enthalpies by 0.07 eV per atom and volumes by 1% on average. Its competing phases and elements may have used any of our builds. Put on one zero, their energies agreed within 0.13 meV per atom in nine of ten, but about one magnetic run in fifty ended in another state."}, "notes": ["A learned potential took the relaxation's first steps, and DFT finished it. No distortion of lower symmetry was looked for, except any that an order of spins or orbitals brings, so the crystal may be unstable against one.", "The values with spin–orbit coupling rest on a further run, with no atom moved. All the others leave it out.", "The hull is built from a list of measured and predicted phases of these elements, in the same method. Most of those were relaxed by a learned potential and then loosely by DFT, which in a few left the potential's cell as it was.", "A label such as Na1 counts that element's sites, in the structure's order.", "The formation energy is relative to bcc Na, hcp Mg, rhombohedral Sb and O₂ molecules.", "Our list of phases has no other structure of this formula, so none was compared.", "The gap in r²SCAN is typically 20 to 30% too narrow, by our tests."], "values": {"formation_energy_eV_per_atom": -2.249, "energy_above_hull_meV_per_atom": 0, "cohesive_energy_eV_per_atom": 4.44, "band_gap_eV": 4.1, "gap_is_direct": false, "least_direct_gap_eV": 4.29, "density_g_per_cm3": 4.23, "volume_Å3_per_atom": 10.97, "magnetic_order": "none", "formation_energy_with_spin_orbit_eV_per_atom": -2.246, "band_gap_with_spin_orbit_eV": 4.1, "least_direct_gap_with_spin_orbit_eV": 4.28, "dimensions_of_bonding": 3, "is_polar": false, "nearest_neighbours_Å": {"Sb–O": 2.01, "Mg–O": 2.12, "Na–O": 2.35}, "neighbours": {"Na1": "6 O (4 at 2.35 and 2 at 2.46 Å) [NaO₆ octahedron, angles 77 to 103°]", "Na2": "6 O (2 at 2.35, 2 at 2.38 and 2 at 2.41 Å) [NaO₆ octahedron, angles 76 to 101°]", "Mg": "6 O at 2.12 Å [MgO₆ octahedron, angles 81 to 96°]", "Sb": "6 O at 2.01 Å [SbO₆ octahedron, angles 87 to 93°]", "O1": "1 Sb at 2.01 Å, 2 Mg at 2.12 Å and 3 Na (2 at 2.38 and 1 at 2.46 Å)", "O2": "1 Sb at 2.01 Å, 2 Mg at 2.12 Å and 3 Na (2 at 2.35 and 1 at 2.41 Å)"}, "shortest_distances_of_other_pairs_Å": {"Na–Na": 3.02, "Mg–Mg": 3.07, "Mg–Sb": 3.07, "Na–Mg": 3.2, "Na–Sb": 3.21}, "lowest_mixture_of_other_formulas": [{"formula": "Na3SbO4", "space_group": "P2/c", "share_of_atoms": 0.667, "formation_energy_eV_per_atom": -1.829, "structure_is_from": "the Materials Project"}, {"formula": "MgO", "space_group": "Fm-3m", "share_of_atoms": 0.333, "formation_energy_eV_per_atom": -2.973, "structure_is_from": "the Materials Project"}], "energy_above_that_mixture_meV_per_atom": -39}, "structure": {"cell": {"a": 5.326, "b": 9.219, "c": 5.652, "beta": 108.37}, "sites": [["Na", "2a", 0, 0, 0], ["Na", "4g", 0, 0.328, 0], ["Mg", "4h", 0, 0.1663, 0.5], ["Sb", "2d", 0, 0.5, 0.5], ["O", "4i", 0.2512, 0, 0.7028], ["O", "8j", 0.2265, 0.3413, 0.7038]], "relaxed_in": "r²SCAN", "before_relaxation": {"source": "a calculated one, made by putting other elements into a structure from the Materials Project or the Crystallography Open Database and relaxing it with the learned potential PET-OMat", "space_group": "C2/m", "cell": {"a": 5.4, "b": 9.347, "c": 5.733, "beta": 108.42}, "sites": [["Na", "2a", 0, 0, 0], ["Na", "4g", 0, 0.3291, 0], ["Mg", "4h", 0, 0.1664, 0.5], ["Sb", "2d", 0, 0.5, 0.5], ["O", "4i", 0.2509, 0, 0.7022], ["O", "8j", 0.2266, 0.3412, 0.7036]]}}, "notes_on_the_results": {"notes": ["Through its 6 O, each Na shares edges with 6 Na, 4 Mg and 2 Sb, and corners with 4 Mg and 2 Sb. Through its 6 O, Mg shares edges with 6 Na, 3 Mg and 3 Sb, and corners with 6 Na. Through its 6 O, Sb shares edges with 6 Na and 6 Mg, and corners with 6 Na.", "The relaxed crystal is itself among the listed phases, one from OQMD.", "No moments survive from a start with parallel spins.", "The band gap is indirect, from a point near k = (0.37, 0.4, −0.14) to Γ. The least direct gap lies at Γ. Here k is in the reciprocal axes of the conventional cell."]}, "run_times": {"relaxation_and_ground_state": ["r²SCAN single point, 3 runs (12 atoms): from 7 s (45 k-points) to 40 s (288 k-points) on 4 vCPUs (Intel Xeon), summing to 64 s.", "r²SCAN relaxation (12 atoms, 84 k-points, 6 steps): 7 s on 4 vCPUs (AMD EPYC).", "r²SCAN single point with band energies (12 atoms, 84 k-points, bands at 151 k-points): 9 s on 16 vCPUs (Intel Xeon).", "r²SCAN single point with band energies (12 atoms, 84 k-points, bands at 22 k-points): 9 s on 4 vCPUs (Intel Xeon).", "r²SCAN+SOC single point with band energies (12 atoms, 45 k-points, bands at 12 k-points): 6 s on 16 vCPUs (AMD EPYC).", "Together these used 9.3 vCPU-minutes."]}}